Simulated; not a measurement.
{"formula": "VCuAl2", "space_group": "P4/mmm", "property": "Bader charges", "method": {"name": "r²SCAN, with Bader's analysis of the density", "program": "our DFT code", "known_error": "In our tests on over 100 crystals, our DFT code's and VASP's mean charges of an element differed by 0.01 e in the median, and by about 0.3 e at most, in perchlorates, where our DFT code's match a calculation with all the electrons."}, "notes": ["A Bader charge is not an oxidation state: in a salt it's usually smaller, and in an alloy it also counts how the atoms share the space.", "Our own script averages the atoms' charges, and gives any maximum of the density on a bond between two like atoms of a non-metal or metalloid to those atoms.", "Electrons between the atoms, as in an electride, count as an atom's unless the density has a maximum there.", "The remaining notes are on the crystal's structure and ground state.", "r²SCAN can give a metal moments that are too large, or that the real one lacks, and can choose the wrong order."], "structure": {"cell": {"a": 3.95, "c": 3.492}, "sites": [["V", "1a", 0, 0, 0], ["Cu", "1c", 0.5, 0.5, 0], ["Al", "2e", 0, 0.5, 0.5]], "relaxed_in": "r²SCAN", "starting_structure": "a calculated one from the Alexandria database"}, "values": {"mean_charges_e": {"V": 0.26, "Cu": -1.33, "Al": 0.53}, "mean_basin_volumes_Å3": {"V": 13.3, "Cu": 17.5, "Al": 11.8}}, "ground_state": {"method": "r²SCAN", "program": "our DFT code", "energy_above_hull_meV_per_atom": 0, "magnetic_order": "antiferromagnetic"}, "run_times": {"this_property": ["Our DFT code, r²SCAN single point with Bader charges (8 atoms, 784 k-points, spin-polarised): 1.7 min on 4 vCPUs (AMD EPYC)."]}}